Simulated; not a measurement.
{"material": "GaN with Be on 12.5% of the cation sites and Sn on 12.5% of the cation sites, stress-free", "series": ["GaN with 6 Be on cation sites and 6 X on cation sites, in a cell of 48 formula units, stress-free: the element X changes", "GaN with n Be on cation sites and n Sn on cation sites, in a cell of 48 formula units, stress-free: the number n changes", "GaN with 6 X on cation sites and 6 Sn on cation sites, in a cell of 48 formula units, stress-free: the element X changes"], "method": "Plane-wave PAW DFT in our DFT code, with static nuclei, in a neutral periodic cell of 48 formula units, Ga36Be6Sn6N48. Structures were searched with the learned potential PET-MAD, which also proposed the steps, and relaxed on r²SCAN+rVV10's forces at the k-point (¼, ¼, ¼). Values in r²SCAN, PBEsol and LDA are each relaxed again in that functional, on its own lattice, and HSE06's are single points on the r²SCAN+rVV10 structures. Energies, gaps and charges are taken on four k-points that include Γ, after a search for lower electronic states, which also tries spin in the main method, and in the others if the gap is narrow. A gap is between the last filled and the first empty level there, a defect's included. The smooth cutoff is centred at 570 eV, or 510 eV in HSE06. The cell's size and c/a are free, and it keeps its hexagonal or cubic shape. The cations are in one fixed quasi-random arrangement. Coordinations are Hoppe's effective ones, with their weighted bond lengths. The layered structure is the wurtzite's own cell, relaxed with each column's mean buckling held at zero, so it needn't be a minimum. Rock salt and zinc blende have a quasi-random arrangement of their own. Two cells' levels are lined up by the mean electrostatic potential at their N atoms. There is no vibrational, surface or interface energy.", "known_errors": ["The checks against measurements give mean differences, for r²SCAN+rVV10 unless another method is named. Our marks were set beforehand. A value's is in brackets, and changes between compositions or stresses have to be within 50% of their size, with 80% going the right way.", "The lattice constant a, against AlScN and GaScN films: 0.8% off on 13 values (mark 1%); the changes are 31% off; 9 of 9 go the right way. This met our marks.", "The ratio c/a, against AlScN, AlBN, GaScN and ZnMgO films: 0.9% off on 20 values (mark 1.5%); the changes are 33% off; 12 of 12 go the right way. This met our marks.", "The HSE06 gap, against AlScN, AlBN, AlYN and ZnMgO films: 12% off on 13 values (mark 10%); the changes are 39% off; 7 of 8 go the right way. This missed our marks.", "The dopant's share past which rock salt is lower than wurtzite, against where it first appears in films: 33% off on 4 values (mark 25%). This missed our marks. It's 49% against 35 to 40% in AlScN, 37% against 58% in ZnMgO, and 19% against 30% in AlCrN.", "Other dopants weren't checked, nor the effects of vacancies or strain.", "VASP's r²SCAN+rVV10 differs by 1% on 7 energies (of 339 meV per formula unit on average).", "In undoped crystals, on 33 energies (of 350 meV per formula unit on average), the differences from the RPA are 3% for r²SCAN+rVV10, 5% for r²SCAN, 9% for PBEsol, 6% for LDA and 4% for HSE06.", "A doped cell's stress-free phases are searched twice, the second time harder. So a lower form may remain.", "Another quasi-random arrangement of the dopants changed 36 energies between phases by 5% on average, and 27 meV per formula unit at most."], "energy_over_the_wurtzite_phase_meV_per_formula_unit": {"layered hexagonal (held flat)": {"r²SCAN+rVV10": 412.3, "r²SCAN": 413.1, "PBEsol": 395.9, "LDA": 412.1, "HSE06": 409.9, "methods_agree_on_the_sign": "yes"}, "rock salt": {"r²SCAN+rVV10": 756.5, "r²SCAN": 797.1, "PBEsol": 726.6, "LDA": 743.0, "HSE06": 807.3, "methods_agree_on_the_sign": "yes"}, "zinc blende": {"r²SCAN+rVV10": -14.8, "r²SCAN": -14.3, "PBEsol": -15.6, "LDA": -17.5, "HSE06": -9.7, "methods_agree_on_the_sign": "yes"}}, "lowest_of_these": {"r²SCAN+rVV10": "zinc blende", "r²SCAN": "zinc blende", "PBEsol": "zinc blende", "LDA": "zinc blende", "HSE06": "zinc blende"}, "changes": {"from": "GaN, stress-free", "the layered hexagonal (held flat) phase's energy over the wurtzite phase's, in meV per formula unit": {"r²SCAN+rVV10": -77.9, "r²SCAN": -82.3, "PBEsol": -72.2, "LDA": -74.9, "HSE06": -79.8, "methods_agree_on_the_sign": "yes"}, "the rock salt phase's energy over the wurtzite phase's, in meV per formula unit": {"r²SCAN+rVV10": -134.8, "r²SCAN": -150.0, "PBEsol": -133.9, "LDA": -137.6, "HSE06": -147.8, "methods_agree_on_the_sign": "yes"}, "the zinc blende phase's energy over the wurtzite phase's, in meV per formula unit": {"r²SCAN+rVV10": -28.5, "r²SCAN": -28.3, "PBEsol": -27.2, "LDA": -28.3, "HSE06": -28.6, "methods_agree_on_the_sign": "yes"}, "the wurtzite phase's gap, in eV": {"r²SCAN+rVV10": -0.83, "r²SCAN": -0.82, "PBEsol": -0.77, "LDA": -0.88, "HSE06": -0.9, "methods_agree_on_the_sign": "yes"}, "the wurtzite phase's last filled and first empty levels, in eV": {"HSE06": [0.38, -0.53]}}, "phases": {"wurtzite": {"search": "PET-MAD relaxed 51 starts, of which 51 kept this phase, and r²SCAN+rVV10 refined 2.", "r²SCAN+rVV10": {"a_A": 3.178, "c_A": 5.159, "c_over_a": 1.624, "mean_u": 0.3776, "least_and_most_buckling_of_a_column_A": [0.56, 0.78], "volume_per_cation_site_A3": 22.56, "by_element": {"Ga": {"coordination": 4.0, "bond_A": 1.946, "bader_charge_e": 1.65}, "Sn": {"coordination": 4.0, "bond_A": 2.041, "bader_charge_e": 2.04}, "Be": {"coordination": 4.0, "bond_A": 1.823, "bader_charge_e": 1.73}, "N": {"coordination": 3.9, "bond_A": 1.938, "bader_charge_e": -1.71}}}, "r²SCAN": {"a_A": 3.185, "c_A": 5.171}, "PBEsol": {"a_A": 3.182, "c_A": 5.169}, "LDA": {"a_A": 3.153, "c_A": 5.125}, "gap_eV": {"r²SCAN+rVV10": 1.54, "r²SCAN": 1.54, "PBEsol": 1.12, "LDA": 1.25, "HSE06": 2.36}}, "layered hexagonal (held flat)": {"r²SCAN+rVV10": {"a_A": 3.28, "c_A": 4.838, "c_over_a": 1.475, "mean_u": 0.5, "least_and_most_buckling_of_a_column_A": [0.0, 0.0], "volume_per_cation_site_A3": 22.53, "by_element": {"Ga": {"coordination": 3.4, "bond_A": 1.928, "bader_charge_e": 1.69}, "Sn": {"coordination": 4.1, "bond_A": 2.054, "bader_charge_e": 2.14}, "Be": {"coordination": 3.0, "bond_A": 1.754, "bader_charge_e": 1.74}, "N": {"coordination": 3.3, "bond_A": 1.909, "bader_charge_e": -1.75}}}, "r²SCAN": {"a_A": 3.28, "c_A": 4.89}, "PBEsol": {"a_A": 3.286, "c_A": 4.846}, "LDA": {"a_A": 3.259, "c_A": 4.791}, "gap_eV": {"r²SCAN+rVV10": 0.89, "r²SCAN": 0.88, "PBEsol": 0.48, "LDA": 0.65, "HSE06": 1.7}, "last_filled_and_first_empty_levels'_shifts_from_the_wurtzite_phase_eV": {"HSE06": [0.75, 0.09]}}, "rock salt": {"search": "PET-MAD relaxed 59 starts, of which 40 kept this phase, and r²SCAN+rVV10 refined 5.", "r²SCAN+rVV10": {"a_A": 4.27, "volume_per_cation_site_A3": 19.46, "by_element": {"Ga": {"coordination": 5.5, "bond_A": 2.094, "bader_charge_e": 1.74}, "Sn": {"coordination": 5.9, "bond_A": 2.167, "bader_charge_e": 2.23}, "Be": {"coordination": 3.0, "bond_A": 1.702, "bader_charge_e": 1.73}, "N": {"coordination": 4.7, "bond_A": 2.033, "bader_charge_e": -1.8}}}, "r²SCAN": {"a_A": 4.287}, "PBEsol": {"a_A": 4.284}, "LDA": {"a_A": 4.245}, "gap_eV": {"r²SCAN+rVV10": 1.61, "r²SCAN": 1.66, "PBEsol": 1.09, "LDA": 1.09, "HSE06": 2.34}, "last_filled_and_first_empty_levels'_shifts_from_the_wurtzite_phase_eV": {"HSE06": [-0.23, -0.25]}}, "zinc blende": {"search": "PET-MAD relaxed 51 starts, of which 51 kept this phase, and r²SCAN+rVV10 refined 2.", "r²SCAN+rVV10": {"a_A": 4.484, "volume_per_cation_site_A3": 22.54, "by_element": {"Ga": {"coordination": 4.0, "bond_A": 1.946, "bader_charge_e": 1.64}, "Sn": {"coordination": 4.0, "bond_A": 2.049, "bader_charge_e": 2.0}, "Be": {"coordination": 3.9, "bond_A": 1.814, "bader_charge_e": 1.73}, "N": {"coordination": 3.9, "bond_A": 1.937, "bader_charge_e": -1.7}}}, "r²SCAN": {"a_A": 4.494}, "PBEsol": {"a_A": 4.49}, "LDA": {"a_A": 4.45}, "gap_eV": {"r²SCAN+rVV10": 1.75, "r²SCAN": 1.75, "PBEsol": 1.31, "LDA": 1.47, "HSE06": 2.57}, "last_filled_and_first_empty_levels'_shifts_from_the_wurtzite_phase_eV": {"HSE06": [-0.23, -0.02]}}}, "r²SCAN+rVV10_structure_of_the_wurtzite_phase": {"cell_A": [[9.534, 0.0, 0.0], [0.0, 11.008, 0.0], [0.0, 0.0, 10.319]], "fractional_positions": {"Ga": "0.9975 0.0017 0.9965; 0.1699 0.2410 0.9949; 0.0042 0.1619 0.2508; 0.1693 0.4093 0.2483; 0.0028 0.9983 0.5006; 0.1721 0.2382 0.5064; 0.0061 0.1658 0.7479; 0.1742 0.4107 0.7536; 0.0015 0.4967 0.9949; 0.0011 0.6710 0.2567; 0.1721 0.9275 0.2548; 0.0020 0.5000 0.5072; 0.1676 0.7615 0.5129; 0.0029 0.6670 0.7449; 0.1791 0.9277 0.7429; 0.3316 0.1595 0.2535; 0.4971 0.4067 0.2510; 0.4955 0.2388 0.5141; 0.3377 0.4983 0.9854; 0.5022 0.7660 0.9839; 0.4954 0.9302 0.2472; 0.4956 0.7658 0.5149; 0.4902 0.9276 0.7541; 0.8322 0.2417 0.9931; 0.6644 0.1573 0.2500; 0.6612 0.9982 0.4995; 0.8329 0.2434 0.5055; 0.6605 0.1651 0.7468; 0.8296 0.4146 0.7507; 0.6631 0.5002 0.9869; 0.8296 0.7564 0.9927; 0.8318 0.9239 0.2466; 0.6646 0.4968 0.5147; 0.8349 0.7542 0.5068; 0.6572 0.6656 0.7492; 0.8295 0.9199 0.7539", "Sn": "0.1700 0.7582 0.9832; 0.4952 0.2369 0.9846; 0.3314 0.6671 0.2489; 0.3365 0.4968 0.5181; 0.8355 0.4115 0.2499; 0.6668 0.6724 0.2532", "Be": "0.3367 0.0040 0.9943; 0.3353 0.0053 0.5056; 0.3323 0.1626 0.7449; 0.4992 0.4121 0.7535; 0.3392 0.6676 0.7528; 0.6626 0.9972 0.9973", "N": "0.0016 0.9991 0.1870; 0.1672 0.2472 0.1865; 0.9997 0.1663 0.4383; 0.1631 0.4115 0.4376; 0.9991 0.9983 0.6882; 0.1766 0.2456 0.6920; 0.9997 0.1670 0.9363; 0.1677 0.4133 0.9419; 0.0086 0.5051 0.1874; 0.1594 0.7572 0.1879; 0.0026 0.6677 0.4437; 0.1761 0.9229 0.4426; 0.0022 0.4970 0.6929; 0.1777 0.7478 0.6997; 0.9924 0.6632 0.9356; 0.1749 0.9339 0.9348; 0.3310 0.0019 0.1732; 0.4997 0.2451 0.1891; 0.3346 0.1572 0.4396; 0.5067 0.4104 0.4376; 0.3359 0.0139 0.6755; 0.4913 0.2555 0.7005; 0.3223 0.1505 0.9245; 0.5018 0.4163 0.9270; 0.3352 0.4921 0.1831; 0.4983 0.7605 0.1797; 0.3335 0.6725 0.4461; 0.4899 0.9232 0.4372; 0.3435 0.5048 0.7118; 0.4883 0.7503 0.6985; 0.3436 0.6650 0.9304; 0.4986 0.9325 0.9430; 0.6661 0.9980 0.1770; 0.8335 0.2392 0.1849; 0.6661 0.1664 0.4385; 0.8330 0.4167 0.4480; 0.6651 0.9988 0.6854; 0.8340 0.2482 0.6911; 0.6751 0.1497 0.9366; 0.8325 0.4137 0.9427; 0.6582 0.4970 0.1824; 0.8418 0.7536 0.1851; 0.6627 0.6670 0.4514; 0.8323 0.9163 0.4358; 0.6567 0.4943 0.6984; 0.8311 0.7491 0.6923; 0.6654 0.6686 0.9405; 0.8249 0.9218 0.9421"}}, "run_times": ["one phase's search with PET-MAD, and its r²SCAN+rVV10 relaxations in our DFT code, 6 runs (96 atoms): 105 to 645 s each on 8 vCPUs (AMD EPYC 9755, Intel Xeon).", "one route's r²SCAN+rVV10 relaxations and elastic bands in our DFT code, with starts and steps from PET-MAD (96 atoms): 953 s on 8 vCPUs (AMD EPYC 9755).", "r²SCAN+rVV10 single points in our DFT code, with a search for lower electronic states and Bader charges (96 atoms): 672 s on 8 vCPUs (AMD EPYC 9755).", "the phases, bands and saddle relaxed again in r²SCAN, in our DFT code, with steps from PET-MAD (96 atoms): 933 s on 8 vCPUs (AMD EPYC 9755).", "r²SCAN single points in our DFT code, with a search for lower electronic states (96 atoms): 199 s on 8 vCPUs (AMD EPYC 9755).", "the phases, bands and saddle relaxed again in PBEsol, in our DFT code, with steps from PET-MAD (96 atoms): 431 s on 8 vCPUs (AMD EPYC 9755).", "PBEsol single points in our DFT code, with a search for lower electronic states (96 atoms): 359 s on 8 vCPUs (AMD EPYC 9755).", "the phases, bands and saddle relaxed again in LDA, in our DFT code, with steps from PET-MAD (96 atoms): 491 s on 8 vCPUs (AMD EPYC 9755).", "LDA single points in our DFT code, with a search for lower electronic states (96 atoms): 258 s on 8 vCPUs (AMD EPYC 9755).", "HSE06 single points in our DFT code, with a search for lower electronic states (96 atoms): 74 s on one H100."]}